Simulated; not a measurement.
{"formula": "CaGe3Cl8", "space_group": "Cm", "property": "electric field gradients and quadrupole couplings", "method": {"name": "r²SCAN+rVV10", "program": "dft", "known_error": "In our tests on 74 crystals, 83 quadrupole couplings of various elements lay typically 10% from the measured ones, and within 25% four times in five, though small ones can be far off."}, "notes": ["The gradients are for atoms at rest. Vzz is the tensor's principal value of largest size. A coupling is the size of eQVzz/h, for the isotope's tabulated quadrupole moment Q (Stone, IAEA, INDC(NDS)-0833, 2021). A site's number counts its element's sites in the structure's order.", "The remaining notes are on the crystal's structure and ground state.", "The gap of a halide in r²SCAN+rVV10 is typically 25 to 35% too narrow, by our tests."], "caution": "Some of these results are doubtful; see the notes after them.", "values": {"sites": {"Ca": {"Vzz_1e21_V_per_m2": -1.06, "asymmetry": 0.27, "isotope": "43Ca", "quadrupole_coupling_size_MHz": 1.05, "highest_NQR_line_MHz": 0.223}, "Ge1": {"Vzz_1e21_V_per_m2": -9.28, "asymmetry": 0.65, "isotope": "73Ge", "quadrupole_coupling_size_MHz": 44.0, "highest_NQR_line_MHz": 7.07}, "Ge2": {"Vzz_1e21_V_per_m2": -6.03, "asymmetry": 0.1, "isotope": "73Ge", "quadrupole_coupling_size_MHz": 28.6, "highest_NQR_line_MHz": 4.76}, "Ge3": {"Vzz_1e21_V_per_m2": -13.0, "asymmetry": 0.01, "isotope": "73Ge", "quadrupole_coupling_size_MHz": 61.4, "highest_NQR_line_MHz": 10.2}, "Cl1": {"Vzz_1e21_V_per_m2": 14.5, "asymmetry": 0.09, "Vzz_axis": "along c (towards a neighbouring Ge)", "isotope": "35Cl", "quadrupole_coupling_size_MHz": 28.7, "highest_NQR_line_MHz": 14.4}, "Cl2": {"Vzz_1e21_V_per_m2": 13.0, "asymmetry": 0.14, "Vzz_axis": "towards a neighbouring Ge", "isotope": "35Cl", "quadrupole_coupling_size_MHz": 25.7, "highest_NQR_line_MHz": 12.9}, "Cl3": {"Vzz_1e21_V_per_m2": -12.0, "asymmetry": 0.9, "Vzz_axis": "along b", "isotope": "35Cl", "quadrupole_coupling_size_MHz": 23.7, "highest_NQR_line_MHz": 13.4}, "Cl4": {"Vzz_1e21_V_per_m2": 17.1, "asymmetry": 0.01, "Vzz_axis": "towards a neighbouring Ge", "isotope": "35Cl", "quadrupole_coupling_size_MHz": 33.8, "highest_NQR_line_MHz": 16.9}, "Cl5": {"Vzz_1e21_V_per_m2": -3.41, "asymmetry": 0.82, "Vzz_axis": "at 88° to its shortest bond (to Ca)", "isotope": "35Cl", "quadrupole_coupling_size_MHz": 6.73, "highest_NQR_line_MHz": 3.72}, "Cl6": {"Vzz_1e21_V_per_m2": -12.6, "asymmetry": 0.09, "Vzz_axis": "at 89° to its shortest bond (to Ge)", "isotope": "35Cl", "quadrupole_coupling_size_MHz": 24.8, "highest_NQR_line_MHz": 12.4}, "Cl7": {"Vzz_1e21_V_per_m2": 11.7, "asymmetry": 0.47, "Vzz_axis": "along b (towards a neighbouring Ge)", "isotope": "35Cl", "quadrupole_coupling_size_MHz": 23.2, "highest_NQR_line_MHz": 12.0}, "Cl8": {"Vzz_1e21_V_per_m2": 9.86, "asymmetry": 0.46, "Vzz_axis": "along b (towards a neighbouring Ge)", "isotope": "35Cl", "quadrupole_coupling_size_MHz": 19.5, "highest_NQR_line_MHz": 10.1}}}, "structure": {"cell": {"a": 16.191, "b": 5.351, "c": 9.127, "beta": 115.84}, "sites": [["Ca", "2a", 0, 0, 0], ["Ge", "2a", 0.1026, 0, 0.5669], ["Ge", "2a", 0.3138, 0, 0.0145], ["Ge", "2a", 0.4376, 0, 0.6219], ["Cl", "2a", 0.1172, 0, 0.3261], ["Cl", "2a", 0.1547, 0, 0.9457], ["Cl", "2a", 0.2667, 0, 0.7083], ["Cl", "2a", 0.3489, 0, 0.3507], ["Cl", "2a", 0.4984, 0, 1.0152], ["Cl", "2a", 0.5865, 0, 0.5942], ["Cl", "2a", 0.8357, 0, 0.0177], ["Cl", "2a", 0.9233, 0, 0.6619]], "relaxed_in": "r²SCAN+rVV10", "starting_structure": "a calculated one from the Alexandria database"}, "ground_state": {"method": "r²SCAN+rVV10", "program": "dft", "energy_above_hull_meV_per_atom": 100, "magnetic_order": "none"}, "notes_on_the_results": {"notes": ["By Löwdin's projections, Cl1's p orbital along the axis of Vzz holds 1.61 electrons, and the two across it 1.90 each on average; Cl2's p orbital along the axis of Vzz holds 1.64 electrons, and the two across it 1.90 each on average; Cl4's p orbital along the axis of Vzz holds 1.56 electrons, and the two across it 1.90 each on average. These counts move charge from anions to cations, so they compare only between sites with like neighbours, and to about 0.03 electron. In our tests such counts followed large changes of a gradient, but not always those of about 10%.", "Where the asymmetry is near 1, Vzz's sign and axis say little."]}, "run_times": {"this_property": ["r²SCAN+rVV10 single point with electric field gradients (12 atoms, 108 k-points): 23 s on 16 vCPUs (Intel Xeon).", "r²SCAN+rVV10 single point (12 atoms, 108 k-points): 33 s on 16 vCPUs (Intel Xeon).", "Together these used 15 vCPU-minutes."]}}